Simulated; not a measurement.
{"formula": "NpH2F4", "space_group": "P2/m", "property": "electric field gradients and quadrupole couplings", "method": {"name": "r²SCAN+rVV10", "program": "dft", "known_error": "In our tests on 74 crystals, none a known magnet or with a U, 83 quadrupole couplings lay typically 10% from the measured ones, but small ones can be far off, and in four salts with nearly degenerate d orbitals Fe's Mössbauer splittings were mostly 1.6 to 3 times too large."}, "notes": ["The gradients are for atoms at rest. Vzz is the tensor's principal value of largest size. A coupling is the size of eQVzz/h, for the isotope's tabulated quadrupole moment Q (Stone, IAEA, INDC(NDS)-0833, 2021). A site's number counts its element's sites in the structure's order.", "Spin–orbit coupling is left out, which can move the gradients at and beside Np. In our tests it moved some heavy elements' by next to nothing, and Bi's in Bi₂Se₃ by over half.", "The gradients are those of the magnetic state, whose order, uneven filling of the orbitals or slight distortion can give a site a gradient or an asymmetry that the structure's symmetry forbids. Where it makes a site's atoms differ, the largest is given. An NQR line leaves out the hyperfine field of that order, which would split it.", "Our tests had no ²H.", "The remaining notes are on the crystal's structure and ground state.", "A partly filled 5f shell has several states in r²SCAN, and a calculation can end in one that is up to 0.1 eV per atom above the lowest, with another gap and another ranking of the magnetic orders.", "The ground state's moments on neptunium are the spins alone, without the orbital moments that spin–orbit coupling brings. The real moments on neptunium, and their order, may be quite different, or they may vanish.", "r²SCAN puts the filled 5f levels of neptunium too high and the empty ones too low, so the real gap may be much wider than r²SCAN's, as it was by 1.5 to 2 eV in our tests of three dioxides.", "With spin–orbit coupling a gap in r²SCAN+rVV10 is usually too narrow, so it needn't be nearer the real one than the gap without.", "r²SCAN+rVV10 can choose the wrong magnetic order, or give one to a crystal that really has none."], "caution": "The crystal's structure or ground state is in some doubt; see the notes after the results.", "structure": {"cell": {"a": 3.854, "b": 3.82, "c": 7.188, "beta": 93.77}, "sites": [["Np", "1a", 0, 0, 0], ["H", "2n", 0.4582, 0.5, 0.5452], ["F", "2m", 0.5029, 0, 0.8311], ["F", "2n", -0.0289, 0.5, 0.169]], "relaxed_in": "r²SCAN+rVV10", "starting_structure": "a calculated one from the Alexandria database"}, "values": {"sites": {"Np": {"Vzz_1e21_V_per_m2": null}, "H": {"Vzz_1e21_V_per_m2": 3.26, "asymmetry": 0.0, "Vzz_axis": "towards a neighbouring H", "isotope": "2H", "quadrupole_coupling_size_MHz": 0.225, "highest_NQR_line_MHz": 0.169}, "F1": {"Vzz_1e21_V_per_m2": 5.14, "asymmetry": 0.46}, "F2": {"Vzz_1e21_V_per_m2": 5.22, "asymmetry": 0.42}}}, "ground_state": {"method": "r²SCAN+rVV10", "program": "dft", "energy_above_hull_meV_per_atom": 113, "magnetic_order": "ferromagnetic", "kind_of_order_is_decided_in_this_method": false}, "notes_on_the_results": {"notes": ["In 10²¹ V/m², Vzz comes out as +21.1 (asymmetry 0.19) at Np. That isn't given as a value, since the f shell may be partly filled, and this calculation can't be relied on for which of its orbitals are filled.", "The remaining notes are on the crystal's structure and ground state.", "The magnetic order is undecided, since the lowest states are too close to rank with confidence."]}, "run_times": {"this_property": ["r²SCAN+rVV10 single point with electric field gradients (7 atoms, 448 k-points, spin-polarised): 29 s on 16 vCPUs (Intel Xeon)."]}}